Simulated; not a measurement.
{"series": "Responses to fields and strains: ZrO2 with 2n Gd on cation sites and n anion vacancies, in a cell of 32 formula units, as a (111) film at 0% strain", "what_changes": "the number n", "about": "These values are gathered from the members' own records, and the series may have further members that aren't given here. A pair of members is compared in the methods that have both. The methods disagree on it if two put it in opposite orders, each by more than any stated margin, and it's otherwise too close to tell if one is within that margin. Signs are counted likewise. A percentage is null where the mean size is within the margin. Agreement between methods doesn't show that they're right.", "quantities": [{"quantity": "the polar phase's static permittivity normal to the film", "methods_and_checks": ["DFT, for one domain at 0 K, from structures that the learned potential PET-MAD proposed. Each functional has its own relaxations. Against measurements, the static permittivity of stress-free cells in r²SCAN+rVV10 had errors of −31 to +145% (8 values) in HfO2 and its alloys and −11 to +27% (6 values) in ZrO2 and its alloys."], "members": [{"member": "n = 0 (Zr32O64)", "r²SCAN+rVV10": 25.1, "r²SCAN": 25.9, "PBEsol": 26.4, "LDA": 24.6}, {"member": "n = 1 (Zr30Gd2O63)", "r²SCAN+rVV10": 25.9, "r²SCAN": 26.5, "PBEsol": 27.0, "LDA": 26.8}, {"member": "n = 2 (Zr28Gd4O62)", "note": "Its own record lists a doubt. Of two searches for the stress-free polar phase, before any neutral vacancy was added, the less distorted cell was kept, which lay 16% of the way to another phase or variant. The other, at 45%, was 22 meV per formula unit lower in r²SCAN+rVV10.", "r²SCAN+rVV10": 25.3, "r²SCAN": 25.7, "PBEsol": 26.4, "LDA": 29.1}], "agreement": {"margin": 0.3, "all methods": {"on_each_member's_sign": {"agree": 3, "disagree": 0}, "on_each_pair's_order": {"agree": 1, "disagree": 1, "too_close_to_tell": 1}}, "r²SCAN against r²SCAN+rVV10": {"on_each_member's_sign": {"agree": 3, "disagree": 0}, "on_each_pair's_order": {"agree": 2, "disagree": 0, "too_close_to_tell": 1}, "mean_difference": 0.6, "mean_absolute_difference_as_percent_of_the_mean_size": 2.4, "mean_absolute_difference_in_changes_between_members_as_percent_of_their_mean_size": 50.0}, "PBEsol against r²SCAN+rVV10": {"on_each_member's_sign": {"agree": 3, "disagree": 0}, "on_each_pair's_order": {"agree": 2, "disagree": 0, "too_close_to_tell": 1}, "mean_difference": 1.17, "mean_absolute_difference_as_percent_of_the_mean_size": 4.6, "mean_absolute_difference_in_changes_between_members_as_percent_of_their_mean_size": 25.0}, "LDA against r²SCAN+rVV10": {"on_each_member's_sign": {"agree": 3, "disagree": 0}, "on_each_pair's_order": {"agree": 1, "disagree": 1, "too_close_to_tell": 1}, "mean_difference": 1.4, "mean_absolute_difference_as_percent_of_the_mean_size": 6.8, "mean_absolute_difference_in_changes_between_members_as_percent_of_their_mean_size": 537.5}}}, {"quantity": "the polar phase's e33, in C/m²", "methods_and_checks": ["DFT, for one domain at 0 K, from structures that the learned potential PET-MAD proposed. Each functional has its own relaxations. Signs are for an axis along the polarisation, as counted from the fluorite structure. This quantity wasn't checked against measurements in HfO2 or ZrO2."], "members": [{"member": "n = 0 (Zr32O64)", "r²SCAN+rVV10": -1.67, "r²SCAN": -1.49, "PBEsol": -1.57, "LDA": -1.78}, {"member": "n = 1 (Zr30Gd2O63)", "r²SCAN+rVV10": -1.08, "r²SCAN": -0.88, "PBEsol": -0.99, "LDA": -1.08}, {"member": "n = 2 (Zr28Gd4O62)", "note": "Its own record lists a doubt. Of two searches for the stress-free polar phase, before any neutral vacancy was added, the less distorted cell was kept, which lay 16% of the way to another phase or variant. The other, at 45%, was 22 meV per formula unit lower in r²SCAN+rVV10.", "r²SCAN": -0.8, "PBEsol": -0.91, "LDA": -0.55}]}, {"quantity": "the polar phase's d33 with its plane clamped, in pm/V", "methods_and_checks": ["DFT, for one domain at 0 K, from structures that the learned potential PET-MAD proposed. Each functional has its own relaxations. Signs are for an axis along the polarisation, as counted from the fluorite structure. This quantity wasn't checked against measurements in HfO2 or ZrO2."], "members": [{"member": "n = 0 (Zr32O64)", "r²SCAN+rVV10": -2.36, "r²SCAN": -2.54, "PBEsol": -2.19, "LDA": -1.89}, {"member": "n = 1 (Zr30Gd2O63)", "r²SCAN+rVV10": -1.12, "r²SCAN": -1.22, "PBEsol": -0.92, "LDA": -0.03}, {"member": "n = 2 (Zr28Gd4O62)", "note": "Its own record lists a doubt. Of two searches for the stress-free polar phase, before any neutral vacancy was added, the less distorted cell was kept, which lay 16% of the way to another phase or variant. The other, at 45%, was 22 meV per formula unit lower in r²SCAN+rVV10.", "r²SCAN": -0.54, "PBEsol": -0.3, "LDA": 2.07}]}, {"quantity": "the tetragonal phase's static permittivity normal to the film, with its fourfold axis at about 55° to the film's normal", "methods_and_checks": ["DFT, for one domain at 0 K, from structures that the learned potential PET-MAD proposed. Each functional has its own relaxations. Against measurements, the static permittivity of stress-free cells in r²SCAN+rVV10 had errors of −31 to +145% (8 values) in HfO2 and its alloys and −11 to +27% (6 values) in ZrO2 and its alloys."], "members": [{"member": "n = 0 (Zr32O64)", "r²SCAN+rVV10": 50.9, "r²SCAN": 59.2, "PBEsol": 53.3, "LDA": 40.9}, {"member": "n = 1 (Zr30Gd2O63)", "r²SCAN+rVV10": 39.4, "r²SCAN": 43.2, "PBEsol": 41.2, "LDA": 34.5}, {"member": "n = 2 (Zr28Gd4O62)", "note": "In every method the tetragonal cell has distorted with the cell's own period, and only 57 to 76% of the Hf and Zr that could have eight bonds keep them. That can halve its permittivity.", "r²SCAN+rVV10": 29.6, "r²SCAN": 30.5, "PBEsol": 31.6, "LDA": 29.9}], "agreement": {"margin": 0.4, "all methods": {"on_each_member's_sign": {"agree": 3, "disagree": 0}, "on_each_pair's_order": {"agree": 3, "disagree": 0}}, "r²SCAN against r²SCAN+rVV10": {"on_each_member's_sign": {"agree": 3, "disagree": 0}, "on_each_pair's_order": {"agree": 3, "disagree": 0}, "mean_difference": 4.33, "mean_absolute_difference_as_percent_of_the_mean_size": 10.8, "mean_absolute_difference_in_changes_between_members_as_percent_of_their_mean_size": 34.7}, "PBEsol against r²SCAN+rVV10": {"on_each_member's_sign": {"agree": 3, "disagree": 0}, "on_each_pair's_order": {"agree": 3, "disagree": 0}, "mean_difference": 2.07, "mean_absolute_difference_as_percent_of_the_mean_size": 5.2, "mean_absolute_difference_in_changes_between_members_as_percent_of_their_mean_size": 2.8}, "LDA against r²SCAN+rVV10": {"on_each_member's_sign": {"agree": 3, "disagree": 0}, "on_each_pair's_order": {"agree": 3, "disagree": 0}, "mean_difference": -4.87, "mean_absolute_difference_as_percent_of_the_mean_size": 12.7, "mean_absolute_difference_in_changes_between_members_as_percent_of_their_mean_size": 48.4}}}]}